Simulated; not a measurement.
{"formula": "Sr2Ru2Si2C", "space_group": "C2/m", "property": "Bader charges", "method": {"name": "r²SCAN, with Bader's analysis of the density", "program": "our DFT code", "known_error": "In our tests on over 100 crystals, our DFT code's and VASP's mean charges of an element differed by 0.01 e in the median, and by about 0.3 e at most, in perchlorates, where our DFT code's match a calculation with all the electrons."}, "notes": ["A Bader charge is not an oxidation state: in a salt it's usually smaller, and in an alloy it also counts how the atoms share the space.", "Our own script averages the atoms' charges, and gives any maximum of the density on a bond between two like atoms of a non-metal or metalloid to those atoms.", "Electrons between the atoms, as in an electride, count as an atom's unless the density has a maximum there."], "values": {"mean_charges_e": {"Sr": 1.39, "Ru": -0.73, "Si": -0.17, "C": -0.99}, "mean_basin_volumes_Å3": {"Sr": 18.7, "Ru": 21.7, "Si": 22.2, "C": 14.1}}, "structure": {"cell": {"a": 11.359, "b": 4.159, "c": 7.406, "beta": 127.16}, "sites": [["Sr", "4i", 0.4383, 0, 0.6906], ["Ru", "4i", 0.191, 0, 0.0813], ["Si", "4i", 0.1895, 0, 0.7581], ["C", "2a", 0, 0, 0]], "relaxed_in": "r²SCAN", "starting_structure": "a calculated one from the Alexandria database"}, "ground_state": {"method": "r²SCAN", "program": "our DFT code", "energy_above_hull_meV_per_atom": 35, "magnetic_order": "none"}, "run_times": {"this_property": ["Our DFT code, r²SCAN single point with Bader charges (7 atoms, 672 k-points): 9 s on 16 vCPUs (AMD EPYC)."]}}